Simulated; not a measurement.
{"formula": "K2MgSnS4", "space_group": "I-4", "property": "orbital make-up of the electronic states", "method": {"name": "r²SCAN+rVV10, with Löwdin's projections of the states", "program": "our DFT code", "known_error": "In our tests on 61 crystals, our DFT code and VASP agreed within 0.05 eV on a centre and 1 point on a share nine times in ten, but another choice of orbitals often changes a share by 10 to 60% of itself, and typically moves a centre by 0.1 eV, or by 0.3 for an early metal's d and 0.7 for a metal's p."}, "notes": ["Our DFT code projects the states on free atoms' orbitals, made orthogonal by Löwdin's method, and our own script averages over energy, so counts and shares are approximate.", "A shell's centre is the mean energy of the middle 80% of its filled states, over all its element's atoms, and its marks are the means around their 10% and 90% points. Its count includes its share of the bonds, so a formally empty shell has one too.", "Energies are from the valence-band top, and states are counted down to −17 eV. A shell may have gaps between its marks, so its centre is a mean and needn't be a level. Weight in a distant band can pull a mark far out, and the centre too.", "The shares of the highest filled and the lowest empty state are means over any states that are degenerate with them. Those within 0.3 eV can differ, since a flatter band nearby can outweigh that state.", "These states are calculated without spin–orbit coupling, which would split Sn 5p.", "The remaining notes are on the crystal's structure and ground state.", "The gap in r²SCAN+rVV10 is typically 20 to 30% too narrow, by our tests."], "caution": "Some of these results are doubtful; see the notes after them.", "structure": {"cell": {"a": 7.193, "c": 8.438}, "sites": [["K", "2a", 0, 0, 0], ["K", "2c", 0, 0.5, 0.25], ["Mg", "2b", 0, 0, 0.5], ["Sn", "2d", 0, 0.5, 0.75], ["S", "8g", 0.1684, 0.2648, 0.6082]], "relaxed_in": "r²SCAN+rVV10", "starting_structure": "a calculated one, made by putting other elements into a structure from the Materials Project or the Crystallography Open Database and relaxing it with the learned potential PET-OMat"}, "values": {"filled_shells": {"K 3p": {"electrons_per_atom": 6.0, "centre_eV": -12.57, "lower_mark_eV": -12.8, "upper_mark_eV": -12.2}, "Sn 5s": {"electrons_per_atom": 1.1, "centre_eV": -7.7, "lower_mark_eV": -12.5, "upper_mark_eV": -5.6}, "Sn 5p": {"electrons_per_atom": 2.0, "centre_eV": null, "lower_mark_eV": null, "upper_mark_eV": -1.8}, "S 3p": {"electrons_per_atom": 5.0, "centre_eV": -1.29, "lower_mark_eV": -3.5, "upper_mark_eV": -0.3}}, "shares_within_0.3_eV_of_the_valence_band_top_percent": {"S 3p": 97, "the rest": 3}, "shares_within_0.3_eV_of_the_conduction_band_bottom_percent": {"S 3p": 36, "Sn 5s": 21, "the rest": 43}, "shares_of_the_highest_filled_state_percent": {"S 3p": 98, "the rest": 2}, "shares_of_the_lowest_empty_state_percent": {"S 3p": 28, "Sn 5s": 17, "the rest": 56}}, "ground_state": {"method": "r²SCAN+rVV10", "program": "our DFT code", "energy_above_hull_meV_per_atom": 15, "magnetic_order": "none"}, "notes_on_the_results": {"notes": ["Part of Sn 5p lies far down, among the s bands, which pull its lower mark down to −11.4 eV, and can pull its centre too, which comes out at −5.06 eV, so neither is given as a value.", "The highest energy at which K 3p holds most of the states is −12.38 eV, with no empty range between that and the next filled states.", "The rest of the states lies in shells that aren't named, such as most elements' outer s, or in no orbital, as between the atoms. At the conduction-band bottom it is so large that the named shells are a poor description. Most metals' empty p shells aren't projected on, so their neighbours' counts and shares take in part of that weight."]}, "run_times": {"this_property": ["Our DFT code, r²SCAN+rVV10 single point with density of states (8 atoms, 5×5×5 k-mesh, 11×11×11 k-mesh for the density of states): 13 s on 16 vCPUs (AMD EPYC)."]}}